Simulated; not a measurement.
{"formula": "Cr3Cl5F", "space_group": "Cmmm", "property": "refractive index and optical absorption", "method": {"name": "r²SCAN+U+rVV10 by independent particles, moved to HSE06's gap, without excitons, local fields, phonons or spin–orbit coupling", "program": "dft", "known_error": "We have no test on magnets, and in our tests on 54 other crystals with direct gaps over 1.2 eV, it missed the refractive index measured below the gap by 3% on average."}, "notes": ["In a magnet one shift for all transitions is crude, and those within an ion's own shell, which colour many such crystals, are missing. Its magnetic order, with its orbitals, has less symmetry than the given structure, and so adds to any difference between polarisations. Domains, or warmth, would average that part out.", "The onsets share the error of HSE06's gap. In our tests on 44 magnetic insulators of 3d metals, HSE06 missed the measured gap, mostly an edge of absorption, by 0.7 eV on average, and was usually too wide.", "The remaining notes are on the crystal's structure and ground state.", "In our tests on five chlorides and bromides, the gap in r²SCAN with a U was up to 1.5 eV too narrow. We have tested no fluoride, whose gap may be several eV too narrow.", "r²SCAN+U+rVV10 can choose the wrong magnetic order, or give one to a crystal that really has none."], "caution": "The crystal's structure or ground state is in some doubt; see the notes after the results.", "values": {"refractive_index_at_long_wavelengths": 1.83, "electronic_permittivity": 3.35, "refractive_index_at_589_nm": 1.88, "refractive_index_at_589_nm_by_polarisation": {"along a": 1.87, "along b": 1.86, "along c": 1.91}, "birefringence_at_long_wavelengths": 0.062, "birefringence_at_589_nm": 0.05, "abbe_number": 19, "onset_of_direct_absorption_at_1_per_μm_eV": 3.36, "onset_above_band_gap_eV": 0.01, "onset_of_direct_absorption_at_10_per_μm_eV": 3.41, "direct_absorption_at_589_nm_per_μm": 0, "efficiency_of_an_ideal_solar_cell_0.5_μm_thick_by_direct_absorption_percent": 1.9}, "structure": {"cell": {"a": 9.08, "b": 25.049, "c": 3.394}, "sites": [["Cr", "2a", 0, 0, 0], ["Cr", "2c", 0.5, 0, 0.5], ["Cr", "4i", 0, 0.3533, 0], ["Cr", "4j", 0, 0.1745, 0.5], ["Cl", "4g", 0.3167, 0, 0], ["Cl", "4j", 0, 0.0653, 0.5], ["Cl", "4j", 0, 0.2865, 0.5], ["Cl", "8p", 0.1836, 0.1725, 0], ["F", "4j", 0, 0.4006, 0.5]], "relaxed_in": "r²SCAN+U+rVV10 (U = 1 eV on Cr)", "starting_structure": "a guess, made by putting other elements into another crystal's structure, and relaxing or resizing it with learned potentials"}, "ground_state": {"method": "r²SCAN+U+rVV10", "program": "dft", "energy_above_hull_meV_per_atom": 54, "magnetic_order": "antiferromagnetic", "kind_of_order_is_decided_in_this_method": false}, "notes_on_the_results": {"notes": ["Every transition is moved up by 1.59 eV, which makes the least direct gap 3.36 eV, as in HSE06. That is also its band gap, to within 0.02 eV.", "The transition across r²SCAN+U+rVV10's least direct gap is weak: its Kane energy 2|p|²/m is 0.03 eV, as a mean over polarisations (0.01 along a, 0.00 along b and 0.07 along c). That is summed over the 2 transitions within about 0.03 eV of the lowest. No transition at that point up to 3.0 eV higher has a mean Kane energy of 1 eV. But absorption is strong just above that gap, so the transition across the least direct gap doesn't describe the edge.", "The polarisations' onsets lie close together: their spread, from where one reaches 1 per μm to where all do, is 0.04 eV.", "Up to 10 eV, the mean ε₂, smoothed by 0.1 eV, has peaks of 1.5 at 3.6 eV, 3.0 at 7.0 eV and 3.9 at 8.9 eV.", "The remaining notes are on the crystal's structure and ground state.", "The lowest calculated mixture of competing phases rests on the fitted energy of Cr, with which that metal's compounds are usually off by 0.1 eV for each of its atoms, and seldom by over 0.3. Alloys and other metal-rich compounds of Cr are left out in r²SCAN+U+rVV10, and one of them might lower the mixture.", "In its magnetic order, a distortion shifts atoms by up to 0.02 Å, which is averaged out in the structure that is given."]}, "run_times": {"this_property": ["HSE06 single point with band energies (36 atoms, 9 k-points, bands at 6 k-points, spin-polarised): 82 s on 32 vCPUs (AMD EPYC).", "r²SCAN+U+rVV10 single point with independent-particle optics (36 atoms, 48 k-points, 373 bands, k·p interpolation between the k-points, spin-polarised): 4.4 min on 16 vCPUs (AMD EPYC).", "r²SCAN+U+rVV10 single point with independent-particle optics (36 atoms, 48 k-points, 1 k-point for the optics, 119 empty bands, spin-polarised): 2.2 min on 16 vCPUs (AMD EPYC).", "Together these used 2.5 vCPU-hours."]}}